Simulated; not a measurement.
{"formula": "NiRhCu2", "space_group": "P4mm", "property": "magnetic ground state among collinear orders", "method": {"name": "r²SCAN", "program": "dft", "known_error": "On metals of V to Ni other than oxides and halides in our tests, it told rightly whether a magnet has a net moment or is an antiferromagnet in 82 of 96, made strong magnets' net moments 14% too large on average, and gave moments to 13 of 22 that have no magnetic order. Its competing phases and elements may have used any of our builds. Put on one zero, their energies agreed within 0.13 meV per atom in nine of ten, but about one magnetic run in fifty ended in another state."}, "notes": ["The moments are spins alone, and a site's is that within a sphere whose radius is about 0.4 of its atom's shortest bond.", "Moments that are too large can reverse the polarisation's sign, as they do in iron.", "In our tests r²SCAN made most magnetic metals' net moments too large, a few by over half. A weak moment can be several times too large, and even a large one may not be real."], "caution": "Some of these results are doubtful; see the notes after them.", "values": {"magnetic_order": "ferromagnetic", "kind_of_order_is_decided_in_this_method": false, "net_moment_μB_per_formula_unit": 1.51, "magnetisation_T": 0.37, "site_moments_μB": {"Ni": 0.77, "Rh": 0.81}, "spin_polarisation_at_fermi_level_percent": -31, "list_of_orders": [{"order": "spins opposed in none of the Ni–Ni pairs at 2.62 Å, all of the Ni–Rh pairs at 5.53 Å and all of the Ni–Ni pairs at 6.94 Å", "energy_meV_per_magnetic_atom": -2.4}, {"order": "parallel spins", "energy_meV_per_magnetic_atom": 0}, {"order": "spins opposed in half of the Ni–Ni pairs at 2.62 Å and all at 6.94 Å (0.5 μB on Ni and no moment on Rh)", "energy_meV_per_magnetic_atom": 50}]}, "structure": {"cell": {"a": 2.627, "c": 6.922}, "sites": [["Ni", "1a", 0, 0, 0], ["Rh", "1b", 0.5, 0.5, 0.2486], ["Cu", "1a", 0, 0, 0.5186], ["Cu", "1b", 0.5, 0.5, 0.7602]], "relaxed_in": "r²SCAN", "starting_structure": "a calculated one from the Alexandria database"}, "ground_state": {"method": "r²SCAN", "program": "dft", "energy_above_hull_meV_per_atom": 40}, "notes_on_the_results": {"notes": ["By their coarse meshes of k-points, the list's energies can be several meV off.", "The polarisation is averaged over about 0.1 eV, and is negative since it favours the minority spin.", "The magnetic order is undecided, since the lowest states are too close to rank with confidence. One of them has opposed spins and no net moment, and the values are for another.", "This is the lowest state found from 13 collinear starts. The list's distances and energies, per Ni or Rh atom, are from rougher runs with fewer k-points, on the structure relaxed from parallel spins. With the two compared states relaxed and with the full k-points, the best other state lies 2.7 meV per Ni or Rh atom higher. The list leaves out further states, from +50 up.", "The ground state leaves out spin–orbit coupling, which is strong on Rh, and can change or remove the moments, and with them the order and any gap."]}}